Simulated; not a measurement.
{"material": "amorphous Al₂O₃", "defect": "interstitial O", "method": "These results are calculated by density functional theory, in the hybrid HSE06 unless a key names another functional. The film is modelled by 6 periodic cells, with no surface, which were chosen from 8 for a low energy and a wide gap. First the learned potential PET-MAD-S 1.6 quenched them from the melt at about 60 K/ps, with springs to keep hot anions from pairing. r²SCAN then aged each by keeping whichever of over 100 local disturbances lowered it, and r²SCAN+rVV10 relaxed it to zero stress. Plain r²SCAN then relaxed its atoms once more. Each site is a random hollow of a cell. The film only relaxes about the defect, and isn't melted or annealed with it. The search can move the defect by a bond or more, and to another place at each charge. Our plane-wave PAW DFT code relaxed each charge at fixed volume and spin, first in r²SCAN (500 eV) from distorted starts and from the neighbouring charges' structures, and then in HSE06 (450 eV) from the best of those, at the k-point (¼, ¼, ¼), with Γ too for the band edges. Spin–orbit coupling and zero-point motion are left out. Charged cells have Kumagai and Oba's correction, and vertical levels that of Gake et al., both in our own code, with the film's dielectric constants from perturbation theory in r²SCAN, at Γ in one to three of its cells.", "known_error": "In our tests, mostly on vacancies, H and main-group guests in oxides and nitrides, a site's thermodynamic level in HSE06 moved by 0.05 eV in VASP at the same structures (root mean square), by 0.2 in a cell four times as large, and by 0.2 with 60% more starts, which moved a mean of six sites by 0.1. Most hardly moved, and a few by 1 eV or more. Those starts moved HSE06's vertical levels by 0.4 eV, and formation energies in both HSE06 and r²SCAN by 0.2, apart from two sites in Si₃N₄. Where we compared them, HSE06's gaps of such cells lay from about 1.5 eV under measured ones (SiO₂ and AlN) to about 1 over (Nb₂O₅), so whether a level near an edge is in a real film's gap isn't settled.", "check_against_measurements": "In HSE06, eleven vertical levels in amorphous oxides were 0.9 eV from measured absorption, photoemission and detrapping energies (root mean square), which misses our bar of 0.6, though an absorption also has the attraction that these leave out. The error in a change was 1.2 eV, against 2.1 for predicting none. HSE06's thermodynamic levels in two silicate glasses failed against redox potentials in melts: under 80% of pairs were in order, and changes were worse than predicting none. A melt compensates each charge and these cells don't, and the errors follow the defect's charge, by about 1 eV for each unit.", "warnings": [], "definitions": "A level is the Fermi level at which two relaxed charges are equal in energy, whatever barrier lies between them. A vertical level keeps the atoms of its first charge, and has no attraction between electron and hole. Each method's edges are its own highest filled and lowest empty levels of the same cell with nothing added. They can be tail states, and they and the film's own traps can lie on the miscoordinated atoms that a fast quench leaves. U is the level at which a charge gains an electron less that at which it loses one. It is given only at sites where every carrier is on or beside the defect, so its mean needn't be the difference of the mean levels. A carrier counts as spread if under about half of it lies in a sphere of 15 atoms' volume. So small a cell can't hold a shallow, hydrogen-like state. A state with no unpaired electron is spin-restricted. Each method has its own state of each charge, which is the lowest that it found, except that one with a spread carrier has to be 0.7 eV lower to count, and one with a carrier trapped elsewhere 0.5 eV. Charges that weren't tried can be lower, as the film itself can trap further carriers. A bond is any contact within 0.45 Å of the covalent radii's sum that no third atom bridges at over 80°. Formation energies have the Fermi level at the method's own valence edge, and exchange atoms with O₂ molecules. They leave out what the glass itself gained, where undoing the defect shows a gain.", "charges_tried": ["+1", "0", "−1", "−2"], "sites": 6, "levels": [{"charges": "+1/0", "above_valence_edge_in_hse06_ev": {"mean": 0.7, "standard_deviation": 0.5, "sites": 6}, "below_conduction_edge_in_hse06_ev": {"mean": 4.77, "standard_deviation": 0.44, "sites": 6}, "above_valence_edge_by_site_in_hse06_ev": [1.32, 1.0, 0.06, 1.07, 0.27, 0.46], "above_valence_edge_in_r2scan_ev": {"mean": -0.09, "standard_deviation": 0.35, "sites": 6}}, {"charges": "0/−1", "above_valence_edge_in_hse06_ev": {"mean": 2.18, "standard_deviation": 0.31, "sites": 6}, "below_conduction_edge_in_hse06_ev": {"mean": 3.28, "standard_deviation": 0.38, "sites": 6}, "above_valence_edge_by_site_in_hse06_ev": [2.07, 2.41, 2.11, 1.72, 2.64, 2.16], "above_valence_edge_in_r2scan_ev": {"mean": 1.11, "standard_deviation": 0.29, "sites": 6}}, {"charges": "−1/−2", "above_valence_edge_in_hse06_ev": {"mean": 1.74, "standard_deviation": 0.26, "sites": 6}, "below_conduction_edge_in_hse06_ev": {"mean": 3.72, "standard_deviation": 0.31, "sites": 6}, "above_valence_edge_by_site_in_hse06_ev": [1.93, 1.25, 1.81, 1.97, 1.72, 1.76], "above_valence_edge_in_r2scan_ev": {"mean": 1.0, "standard_deviation": 0.23, "sites": 6}}, {"charges": "0/−2", "above_valence_edge_in_hse06_ev": {"mean": 1.96, "standard_deviation": 0.13, "sites": 6}, "below_conduction_edge_in_hse06_ev": {"mean": 3.5, "standard_deviation": 0.23, "sites": 6}, "above_valence_edge_by_site_in_hse06_ev": [2.0, 1.83, 1.96, 1.85, 2.18, 1.96], "above_valence_edge_in_r2scan_ev": {"mean": 1.06, "standard_deviation": 0.12, "sites": 6}}], "vertical_levels": [{"from_charge": "+1", "to_charge": "0", "above_valence_edge_in_hse06_ev": {"mean": 3.05, "standard_deviation": 0.9, "sites": 6}, "below_conduction_edge_in_hse06_ev": {"mean": 2.41, "standard_deviation": 0.81, "sites": 6}, "above_valence_edge_by_site_in_hse06_ev": [4.17, 3.49, 2.15, 3.85, 2.08, 2.55]}, {"from_charge": "−1", "to_charge": "−2", "above_valence_edge_in_hse06_ev": {"mean": 4.12, "standard_deviation": 0.66, "sites": 6}, "below_conduction_edge_in_hse06_ev": {"mean": 1.34, "standard_deviation": 0.59, "sites": 6}, "above_valence_edge_by_site_in_hse06_ev": [4.32, 5.38, 3.83, 3.78, 3.56, 3.83]}, {"from_charge": "−2", "to_charge": "−1", "above_valence_edge_in_hse06_ev": {"mean": 0.37, "standard_deviation": 0.02, "sites": 3}, "below_conduction_edge_in_hse06_ev": {"mean": 5.05, "standard_deviation": 0.22, "sites": 3}, "above_valence_edge_by_site_in_hse06_ev": [0.36, null, null, null, 0.39, 0.35], "notes_on_hse06": ["At 3 of the 6 sites there is no value, as a carrier lay away from the defect, the orbital nearest the gap wasn't the defect's, the changed state wasn't found on it, or a calculation failed. The mean leaves such sites out."]}], "u_by_charge_in_hse06_ev": {"0": {"mean": 1.49, "standard_deviation": 0.69, "sites": 6}, "−1": {"mean": -0.44, "standard_deviation": 0.52, "sites": 6}}, "states_in_hse06": [{"charge": "+1", "sites_by_where_its_carriers_lie": {"on or beside the defect": 6}, "sites_where_it_is_the_lowest_of_the_charges_tried_somewhere_in_the_gap": 6, "sites_by_unpaired_electrons": {"1": 6}, "sites_by_element_with_most_spin": {"O": 6}, "sites_with_a_new_bond_between_anions": {"O–O": 6}, "formation_energy_in_hse06_ev": {"mean": 0.32, "standard_deviation": 0.18, "sites": 6}, "formation_energy_in_r2scan_ev": {"mean": 0.97, "standard_deviation": 0.17, "sites": 6}}, {"charge": "0", "sites_by_where_its_carriers_lie": {"on or beside the defect": 6}, "sites_where_it_is_the_lowest_of_the_charges_tried_somewhere_in_the_gap": 6, "sites_by_unpaired_electrons": {"0": 6}, "sites_with_a_new_bond_between_anions": {"O–O": 6}, "formation_energy_in_hse06_ev": {"mean": 1.01, "standard_deviation": 0.41, "sites": 6}, "formation_energy_in_r2scan_ev": {"mean": 0.88, "standard_deviation": 0.36, "sites": 6}}, {"charge": "−1", "sites_by_where_its_carriers_lie": {"on or beside the defect": 6}, "sites_where_it_is_the_lowest_of_the_charges_tried_somewhere_in_the_gap": 1, "sites_by_unpaired_electrons": {"1": 6}, "sites_by_element_with_most_spin": {"O": 6}, "formation_energy_in_hse06_ev": {"mean": 3.2, "standard_deviation": 0.32, "sites": 6}, "formation_energy_in_r2scan_ev": {"mean": 1.99, "standard_deviation": 0.17, "sites": 6}}, {"charge": "−2", "sites_where_it_is_the_lowest_of_the_charges_tried_somewhere_in_the_gap": 6, "sites_by_unpaired_electrons": {"0": 6}, "formation_energy_in_hse06_ev": {"mean": 4.94, "standard_deviation": 0.32, "sites": 6}, "formation_energy_in_r2scan_ev": {"mean": 2.99, "standard_deviation": 0.32, "sites": 6}}], "film": {"cells": 6, "atoms_in_a_cell": {"Al": 44, "O": 66}, "atoms_of_all_its_cells_by_number_of_bonds_in_r2scan": {"Al": {"4": 123, "5": 122, "6": 19}, "O": {"2": 13, "3": 342, "4": 41}}, "density_in_r2scan_rvv10_g_per_cm3": 3.18, "static_dielectric_constant_in_r2scan": 7.95, "electronic_dielectric_constant_in_r2scan": 2.79, "gap_in_hse06_ev": 5.46, "gap_in_r2scan_ev": 4.36, "cells_found_to_trap_one_hole_stably_with_nothing_added_in_hse06": "6 of 6", "level_of_that_hole_above_valence_edge_in_hse06_ev": {"mean": 0.62, "standard_deviation": 0.25, "sites": 6}, "cells_found_to_trap_one_electron_stably_with_nothing_added_in_hse06": "0 of 6"}, "run_times": ["a batch of r²SCAN relaxations in our DFT code, 169 runs (110 to 111 atoms): 11 to 726 s each on 16 vCPUs (AMD EPYC).", "a batch of r²SCAN single points in our DFT code, 6 runs (110 atoms): 9 to 12 s each on 16 vCPUs (AMD EPYC).", "a batch of HSE06 relaxations in our DFT code, 49 runs (2 to 111 atoms): 22 to 749 s each on 16 vCPUs (AMD EPYC).", "a batch of HSE06 single points in our DFT code, 12 runs (110 to 111 atoms): 19 to 416 s each on 16 vCPUs (AMD EPYC)."]}